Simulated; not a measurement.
{"material": "amorphous SiO₂/largely crystalline HfO₂ with an oxide layer of 50% Al and 50% Ge", "family": "dipole layers between amorphous silica and largely crystalline hafnia", "design": {"dopant": "Ge", "codopant": "Al", "share": 50}, "added_cations_1e14_per_cm2": {"Al": 3.63, "Ge": 3.63}, "method": "Learned potentials made this structure. NEP89 quenched the two films, and PET-MAD relaxed them, and then, with every mass set to 25 u, melted the middle of the stack at 5000 K, held it at 3200 K for 4.5 ps, cooled it to 1400 K in 9 ps and then to 100 K, and relaxed it. r²SCAN at 500 eV (PAW, Γ point, dipole correction) then relaxed it for up to 12 steps, towards 0.12 eV/Å. Atoms tagged 0 stayed where the potentials put them, and those tagged 2 moved as one body. The undoped stacks' and crystalline oxides' values were calculated beforehand in the DFT code, with the same PAW files. A threshold shift is the vacuum step of a blank, which is the same stack with a layer of HfO₂, less this stack's.", "check_against_measurements": "This method missed its check: for six elements, differences between mean shifts were 0.32 V off, where 0.25 was allowed and predicting no change gives 0.44. That supports a large change's direction, and not its size. The other quantities are unchecked. Measured with Al alone, in other stacks: +40 mV for each 10¹⁴/cm² (Suarez-Segovia et al., IEEE Electron Device Letters), and +0.12 V for 0.56 nm of its oxide (Zheng et al., IEEE Transactions on Electron Devices, 2022). No measured shift was compared for Ge.", "limits": "There is no silicon channel, gate metal or fixed charge, and the layer was put at the interface by hand. The potentials have no explicit long-range electrostatics. PET-MAD's energies favour large dipoles more than r²SCAN's do, so it probably exaggerates differences between layers. The slab's free faces can set its gap. The melt's height is fixed by an assumed volume for each oxide, which the added thickness mostly repeats.", "note": "This is one small glass. Its step scatters from glass to glass by 0.6 to 1.2 V, depending on the layer, so only the mean of many is a prediction. A state's shares are as the DFT code divides it among the atoms, and another division would give other shares.", "zero_of_the_shifts": "The blank only adds HfO₂ to HfO₂, which should shift nothing, yet its vacuum step lies 0.26 ± 0.05 V from that of the stack with no layer, for an unknown cause. So the zero of these shifts is unsure by about that much, and those from the blank were mostly more negative than the measured ones.", "threshold_shift_of_all_cells_V": {"mean": 0.237, "standard_error": 0.084, "cells": 124, "mean_from_the_stack_with_no_layer": 0.502}, "r2SCAN": {"vacuum_step_hafnia_less_silica_eV": -1.843, "slab_gap_eV": 3.761, "highest_filled_state_shares": {"O": 0.95, "Si": 0.02, "Hf": 0.01, "Al": 0.01, "Ge": 0.01}, "lowest_empty_state_shares": {"O": 0.47, "Si": 0.01, "Hf": 0.37, "Al": 0.01, "Ge": 0.13}, "threshold_shift_V": -0.012, "largest_force_left_eV_per_angstrom": 0.506, "dopants": {"Al": {"effective_coordination_number": 3.96, "oxygen_bond_angstrom": 1.806, "share_of_its_oxygens_on_Si": 0.55, "share_of_its_oxygens_on_Hf": 0.18}, "Ge": {"effective_coordination_number": 4.06, "oxygen_bond_angstrom": 1.772, "share_of_its_oxygens_on_Si": 0.43, "share_of_its_oxygens_on_Hf": 0.29}}, "Si_O_Si_bridges": 41, "oxygens_on_one_Si": 14, "O_O_bonds": 0}, "structure_from_the_learned_potentials": {"cell_angstrom": [10.5, 10.5, 29.0], "elements": "O O O O O O O O O O Si O O Si O Si O Si Si Si O O Si O Si Si O O O O O O O O O Si Si Si Si O O O O Si Si Si Si O O O O O O Si O Si Si Si O Si Si O O O Si O O O O O O O Hf O O Hf O O O Hf Hf O Hf O Hf Hf Hf Hf O Hf O O Hf O O O Hf Hf Hf O O O O O O O O O O O O Hf Hf O Hf Hf O O O Hf O O Hf O O O O O Hf O O O O O O Hf O O Hf O O O O Hf Al O O O O O Ge Al O Ge O Ge Al Al O O O O O O Ge O", "tags": "0000001010011001100101110011100000010111111100110101001010111010101111111112112222111122112121221122222111122212112212111111212121221221221122221111111111111111111111", "positions_angstrom": [[5.554, 1.892, 6.323], [6.562, 4.452, 5.815], [10.26, 9.547, 7.76], [0.335, 1.472, 8.879], [4.855, 10.169, 7.688], [3.696, 0.195, 5.347], [9.576, 4.385, 14.398], [0.95, 10.071, 5.434], [0.635, 8.386, 12.331], [6.982, 8.707, 7.788], [5.445, 3.518, 6.617], [3.19, 7.453, 13.563], [4.583, 0.86, 11.609], [2.313, 3.588, 6.251], [0.058, 5.784, 8.026], [3.651, 7.153, 9.824], [1.83, 5.432, 12.504], [0.138, 5.9, 6.412], [1.889, 1.726, 8.483], [4.55, 7.309, 12.677], [4.656, 7.613, 8.593], [2.631, 6.127, 9.076], [3.236, 4.069, 15.485], [8.298, 3.951, 9.558], [2.177, 0.62, 5.807], [10.296, 10.442, 9.089], [8.236, 4.09, 12.403], [2.182, 0.9, 12.551], [7.196, 2.143, 10.98], [8.821, 9.131, 5.73], [3.919, 3.954, 6.159], [5.776, 3.847, 8.207], [0.394, 7.495, 6.062], [2.238, 0.575, 7.415], [6.264, 9.827, 5.547], [5.516, 10.025, 11.564], [7.304, 8.705, 6.175], [3.141, 1.597, 11.394], [1.031, 5.819, 9.329], [8.79, 7.038, 12.955], [8.912, 0.24, 10.039], [6.355, 4.806, 10.564], [2.733, 8.327, 10.495], [1.623, 4.064, 11.68], [7.601, 5.665, 6.257], [6.919, 4.729, 9.011], [8.097, 0.837, 11.331], [5.014, 8.852, 12.535], [7.612, 5.646, 7.88], [4.428, 6.65, 11.175], [9.173, 5.46, 5.811], [8.869, 1.324, 12.732], [2.057, 3.175, 7.798], [10.387, 9.056, 6.218], [0.746, 9.744, 10.142], [5.102, 0.3, 6.203], [5.707, 5.766, 15.067], [5.566, 8.991, 8.553], [1.029, 4.471, 10.212], [1.14, 8.361, 10.817], [7.547, 3.71, 10.984], [7.103, 7.134, 5.72], [5.607, 6.407, 13.548], [1.957, 2.213, 5.385], [10.022, 7.975, 13.456], [1.336, 4.87, 5.901], [5.659, 9.483, 10.053], [0.524, 3.105, 12.321], [3.029, 3.215, 11.6], [0.427, 7.085, 10.138], [2.758, 1.428, 9.82], [7.058, 10.285, 11.969], [4.898, 2.624, 18.028], [10.198, 1.78, 18.048], [8.551, 6.967, 20.003], [1.352, 7.168, 22.121], [8.191, 2.731, 16.216], [6.728, 9.369, 17.619], [8.352, 5.802, 23.596], [10.102, 4.503, 23.225], [4.854, 1.919, 22.124], [4.854, 5.799, 23.593], [10.002, 5.558, 19.392], [8.37, 1.604, 19.969], [1.451, 2.718, 18.267], [8.436, 8.179, 18.361], [6.6, 9.751, 23.223], [6.605, 4.506, 23.224], [0.349, 6.954, 14.428], [6.605, 0.134, 19.595], [6.601, 8.279, 21.831], [8.317, 4.39, 19.72], [1.351, 1.917, 22.125], [1.284, 6.893, 19.935], [1.351, 8.608, 23.646], [8.35, 0.55, 23.6], [4.981, 7.924, 17.856], [10.116, 0.293, 19.506], [10.1, 9.753, 23.224], [3.103, 3.028, 21.839], [10.102, 3.029, 21.837], [8.349, 8.608, 23.643], [4.856, 3.359, 23.65], [5.23, 6.746, 16.219], [1.378, 9.622, 19.663], [4.849, 6.809, 19.941], [3.115, 9.468, 17.862], [4.849, 0.55, 23.596], [10.102, 8.278, 21.834], [3.102, 8.28, 21.834], [3.057, 1.545, 18.243], [8.352, 7.167, 22.118], [3.064, 5.683, 19.549], [10.049, 9.455, 17.927], [4.851, 7.167, 22.119], [3.103, 4.503, 23.226], [1.304, 1.683, 20.022], [1.353, 5.798, 23.594], [6.727, 1.337, 17.988], [6.444, 5.337, 19.506], [1.816, 8.37, 16.089], [1.351, 4.414, 19.266], [1.288, 8.194, 18.101], [7.464, 0.215, 15.206], [8.353, 3.36, 23.65], [4.939, 9.477, 19.548], [10.099, 5.75, 21.638], [8.339, 9.577, 19.795], [8.352, 1.916, 22.125], [6.504, 3.936, 17.996], [1.351, 3.357, 23.653], [3.094, 0.501, 21.639], [4.526, 4.299, 19.394], [3.102, 5.752, 21.639], [10.098, 0.501, 21.64], [3.196, 0.103, 19.592], [4.852, 8.607, 23.647], [6.599, 0.501, 21.639], [8.293, 2.843, 18.211], [4.953, 1.583, 19.921], [1.349, 0.548, 23.598], [6.604, 5.751, 21.636], [6.605, 3.03, 21.836], [3.1, 9.754, 23.224], [9.66, 2.922, 13.322], [4.798, 4.398, 15.111], [3.119, 3.63, 17.052], [4.993, 1.527, 16.3], [2.354, 5.417, 15.375], [2.543, 3.003, 14.478], [6.187, 0.234, 16.352], [8.736, 4.319, 15.943], [6.758, 6.876, 18.236], [1.7, 1.509, 14.13], [3.105, 6.938, 18.031], [1.905, 6.355, 14.001], [8.973, 0.39, 14.362], [8.403, 5.482, 13.551], [7.366, 5.385, 15.082], [9.585, 9.312, 14.188], [2.289, 0.522, 15.434], [4.808, 9.372, 15.994], [9.565, 4.467, 17.526], [10.077, 6.973, 17.918], [3.034, 9.604, 16.058], [10.441, 1.641, 14.517]]}, "structure_after_r2SCAN": {"cell_angstrom": [10.5, 10.5, 29.0], "elements": "O O O O O O O O O O Si O O Si O Si O Si Si Si O O Si O Si Si O O O O O O O O O Si Si Si Si O O O O Si Si Si Si O O O O O O Si O Si Si Si O Si Si O O O Si O O O O O O O Hf O O Hf O O O Hf Hf O Hf O Hf Hf Hf Hf O Hf O O Hf O O O Hf Hf Hf O O O O O O O O O O O O Hf Hf O Hf Hf O O O Hf O O Hf O O O O O Hf O O O O O O Hf O O Hf O O O O Hf Al O O O O O Ge Al O Ge O Ge Al Al O O O O O O Ge O", "tags": "0000001010011001100101110011100000010111111100110101001010111010101111111112112222111122112121221122222111122212112212111111212121221221221122221111111111111111111111", "positions_angstrom": [[5.554, 1.892, 6.323], [6.562, 4.452, 5.815], [10.26, 9.547, 7.76], [0.335, 1.472, 8.879], [4.855, 10.169, 7.688], [3.696, 0.195, 5.347], [9.858, 4.04, 14.269], [0.95, 10.071, 5.434], [0.772, 8.293, 12.355], [6.982, 8.707, 7.788], [5.445, 3.518, 6.617], [3.423, 7.312, 13.564], [4.753, 0.771, 11.555], [2.313, 3.588, 6.251], [0.058, 5.784, 8.026], [3.634, 7.14, 9.765], [2.116, 5.306, 12.545], [0.138, 5.9, 6.412], [1.889, 1.726, 8.483], [4.714, 7.13, 12.55], [4.656, 7.613, 8.593], [2.62, 6.173, 8.952], [3.548, 3.635, 15.292], [8.286, 3.817, 9.374], [2.177, 0.62, 5.807], [10.296, 10.442, 9.089], [8.688, 4.136, 12.133], [2.363, 0.661, 12.312], [7.328, 2.164, 11.093], [8.821, 9.131, 5.73], [3.919, 3.954, 6.159], [5.776, 3.847, 8.207], [0.394, 7.495, 6.062], [2.238, 0.575, 7.415], [6.264, 9.827, 5.547], [5.659, 9.926, 11.552], [7.304, 8.705, 6.175], [3.328, 1.514, 11.286], [1.064, 5.799, 9.307], [8.815, 7.053, 13.036], [8.908, 0.248, 9.986], [6.539, 4.833, 10.598], [2.763, 8.319, 10.472], [1.894, 4.003, 11.628], [7.601, 5.665, 6.257], [6.919, 4.729, 9.011], [8.193, 0.814, 11.342], [5.199, 8.675, 12.459], [7.612, 5.646, 7.88], [4.425, 6.539, 11.057], [9.173, 5.46, 5.811], [9.09, 1.194, 12.692], [2.057, 3.175, 7.798], [10.387, 9.056, 6.218], [0.705, 9.701, 10.162], [5.102, 0.3, 6.203], [5.949, 5.286, 14.661], [5.566, 8.991, 8.553], [1.222, 4.469, 10.206], [1.175, 8.33, 10.814], [7.76, 3.705, 10.902], [7.103, 7.134, 5.72], [5.761, 6.088, 13.258], [1.957, 2.213, 5.385], [10.162, 7.877, 13.486], [1.336, 4.87, 5.901], [5.769, 9.44, 10.037], [0.85, 2.931, 12.155], [3.295, 3.126, 11.562], [0.466, 7.034, 10.165], [2.846, 1.408, 9.746], [7.18, 10.233, 11.952], [5.336, 1.931, 17.628], [10.571, 0.975, 17.565], [8.864, 6.05, 19.497], [1.769, 6.286, 21.625], [8.648, 1.907, 15.622], [7.052, 8.634, 17.222], [8.768, 4.92, 23.101], [10.519, 3.621, 22.73], [5.271, 1.037, 21.628], [5.271, 4.917, 23.097], [10.394, 4.706, 18.932], [8.785, 0.732, 19.476], [1.831, 1.922, 17.749], [8.826, 7.373, 17.878], [7.017, 8.87, 22.727], [7.021, 3.624, 22.728], [0.374, 6.552, 14.218], [6.99, -0.681, 19.086], [7.017, 7.397, 21.335], [8.736, 3.455, 19.335], [1.768, 1.035, 21.629], [1.69, 6.008, 19.464], [1.767, 7.726, 23.15], [8.766, -0.332, 23.105], [5.375, 7.17, 17.593], [10.524, -0.557, 19.022], [10.516, 8.871, 22.728], [3.52, 2.147, 21.344], [10.519, 2.147, 21.342], [8.766, 7.727, 23.147], [5.272, 2.477, 23.154], [5.44, 6.172, 15.865], [1.788, 8.769, 19.247], [5.299, 6.0, 19.437], [3.415, 8.741, 17.34], [5.265, -0.332, 23.1], [10.519, 7.397, 21.338], [3.518, 7.398, 21.338], [3.475, 0.867, 17.726], [8.768, 6.285, 21.623], [3.499, 4.752, 19.02], [10.468, 8.641, 17.475], [5.268, 6.286, 21.623], [3.52, 3.621, 22.73], [1.728, 0.821, 19.484], [1.769, 4.916, 23.098], [7.104, 0.63, 17.552], [6.968, 4.575, 19.026], [2.257, 7.433, 15.652], [1.71, 3.548, 18.834], [1.702, 7.349, 17.731], [7.643, -0.434, 14.753], [8.769, 2.478, 23.155], [5.268, 8.714, 19.115], [10.516, 4.868, 21.142], [8.73, 8.719, 19.33], [8.769, 1.034, 21.63], [7.008, 3.228, 17.419], [1.768, 2.475, 23.158], [3.511, -0.381, 21.144], [5.123, 3.509, 19.075], [3.519, 4.87, 21.144], [10.514, -0.381, 21.145], [3.549, -0.633, 19.065], [5.268, 7.725, 23.151], [7.016, -0.381, 21.144], [8.705, 1.997, 17.795], [5.348, 0.769, 19.441], [1.766, -0.333, 23.102], [7.02, 4.869, 21.14], [7.021, 2.148, 21.341], [3.517, 8.872, 22.728], [10.073, 2.639, 13.191], [5.044, 3.915, 14.698], [3.609, 3.255, 16.915], [5.32, 0.955, 15.876], [2.572, 4.904, 15.203], [2.873, 2.356, 14.594], [6.374, -0.456, 15.849], [8.815, 3.665, 15.608], [7.178, 6.1, 17.708], [2.007, 0.973, 13.972], [3.499, 6.191, 17.699], [2.116, 6.206, 14.109], [9.19, 0.314, 14.42], [8.889, 5.336, 13.431], [7.583, 4.877, 14.757], [10.007, 9.228, 14.342], [2.468, -0.327, 15.047], [5.144, 8.756, 15.457], [9.808, 3.688, 17.114], [10.481, 6.162, 17.503], [3.384, 8.778, 15.507], [10.842, 1.358, 14.358]]}, "run_times": ["melt and quench of 2 cells with the learned potential PET-MAD, 64 runs (166 atoms): 2,075 to 5,449 s each on 4 vCPUs (AMD EPYC, Intel Xeon).", "r²SCAN relaxation, 128 runs (166 atoms): 101 to 726 s each on 16 vCPUs (AMD EPYC, Intel Xeon).", "HSE06 single point, 4 runs (166 atoms): 355 to 490 s each on 16 vCPUs (AMD EPYC)."]}